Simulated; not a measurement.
{"formula": "SrTaF7", "space_group": "P2_1/m", "property": "point defect", "of": {"defect": "Ta on Sr's site"}, "method": {"name": "DD-RSH-CAM supercell at one k-point, with the atoms held where r²SCAN left them after a search in PBEsol, and corrected for its size", "program": "VASP 6.6.1, with our DFT code for the band gap and the permittivities, and pydefect 0.10.1 for the correction", "known_error": "This sort of defect wasn't checked systematically, but donors' levels deeper than 0.1 eV were 0.4 eV from measured ones on average, and anion vacancies' 0.2 eV."}, "notes": ["Charges from +4 to +1 were calculated, in a supercell of 72 atoms whose images lie 9.9 Å apart. There, at one mean-value k-point, away from Γ, VASP relaxed twelve defect structures with PBEsol, and then, with r²SCAN, the best at each charge that the defect held. A relaxation stops, often at its first step in the second functional, once it is predicted to gain under 4 meV more in the first or 8 meV in the second, and that gain is counted. One that runs out of steps may have up to 50 meV left. The size correction (after Kumagai and Oba) uses a static permittivity of 7.7 to 8.6 by axis.", "Where Ta has a partly filled d or f shell, its levels are less sure, since its structures and spins are r²SCAN's, and a hybrid too can misplace such a shell.", "Each charge's spin was chosen in PBEsol, at a k-point that splits degenerate levels, so a higher one may be the true one. Places off the site weren't searched at a charge of +3, and so small an ion may lie lower at one. Only the nearest neighbours are listed, so longer bonds may be left out.", "The remaining notes are on the crystal's structure and ground state.", "The gap of a halide in r²SCAN is typically 25 to 35% too narrow, by our tests."], "caution": "Some of these results are doubtful; see the notes after them.", "values": {"host_band_gap_eV": 11.72, "stable_charges": [4, 3, 2, 1, 0], "further_charges_may_be_stable": true, "transition_levels": [{"charges": "+4/+3", "above_valence_band_eV": 2.45, "below_conduction_band_eV": 9.27}, {"charges": "+3/+2", "above_valence_band_eV": 7.42, "below_conduction_band_eV": 4.29}, {"charges": "+2/+1", "above_valence_band_eV": 8.63, "below_conduction_band_eV": 3.08}, {"charges": "+1/0", "above_valence_band_eV": null, "below_conduction_band_eV": null}]}, "structure": {"cell": {"a": 4.875, "b": 7.218, "c": 6.718, "beta": 94.29}, "sites": [["Sr", "2e", 0.031, 0.25, 0.3169], ["Ta", "2e", 0.4644, 0.25, 0.7817], ["F", "2e", 0.1671, 0.25, 0.9542], ["F", "2e", 0.5837, 0.25, 0.5053], ["F", "2e", 0.649, 0.25, 0.0514], ["F", "4f", 0.1923, 0.0758, 0.6412], ["F", "4f", 0.3239, 0.5264, 0.2155]], "relaxed_in": "r²SCAN", "starting_structure": "a calculated one from the Materials Project"}, "ground_state": {"method": "r²SCAN", "program": "our DFT code", "energy_above_hull_meV_per_atom": 0, "magnetic_order": "none"}, "notes_on_the_results": {"notes": ["VASP then ran DD-RSH-CAM on four of the defect's structures and on the perfect cell, with the atoms held. Those are the states that were stable in r²SCAN or might become so, and the hybrid hasn't tested any other charge. The valence-band top is the perfect cell's highest level, moved by r²SCAN's step from its k-point to the true top, and the gap of 11.7 eV is DD-RSH-CAM's by our DFT code. These values leave out spin–orbit coupling, which narrows the ground state's gap by 0.04 eV. DD-RSH-CAM's share of exact exchange falls from 100% at short range to 42% at long range, which is the inverse of the crystal's electronic permittivity, and is half way between at 0.3 Å. Where a band edge is made of d levels whose shell isn't full, DD-RSH-CAM's gap can be far too wide: by 1 to 3 eV in the monoxides from MnO to NiO (Liu et al., 2020, J. Phys.: Condens. Matter 32, 015502). In our tests it is 0.7 eV too wide in TiO₂, whose shell is empty, and in LiCoO₂, whose cobalt has no moment, it is 6.5 eV where HSE06 gives 4.2.", "As the Fermi level rises through the gap, the defect's charge goes from +4 to +3, then +2, then +1, then 0. (+4/+3) lies 2.45 eV above the valence-band top and 9.27 eV below the conduction-band bottom. (+3/+2) lies 7.42 eV above the valence-band top and 4.29 eV below the conduction-band bottom. (+2/+1) lies 8.63 eV above the valence-band top and 3.08 eV below the conduction-band bottom. (+1/0) isn't settled: at a charge of 0, a further electron may well be held like the one before it, but this method can't show by how much. It isn't known whether the defect can turn negative.", "Counting from the valence-band top, the study from r²SCAN's energies, in HSE06's gap of 7.8 eV, has (+3/+2) at 5.24 eV; (+2/+1) at 6.21 eV; (+1/0) not settled. That puts (+3/+2) 2.61 eV and (+2/+1) 1.64 eV below HSE06's conduction-band bottom.", "At a charge of +3, it has 8 F at 1.84 to 3.06 Å, where Sr had 10 F at 2.48 to 2.89 Å (of which 2 F are now 2.88 to 3.17 Å away), and lies 0.4 Å off the site, and one F atom has moved 1.1 Å towards the defect's site. At a charge of +4, with one unpaired electron and 77% of the atoms' spin on one F, it has 8 F at 1.85 to 3.08 Å, where Sr had 10 F at 2.48 to 2.89 Å (of which 2 F are now 2.99 to 3.18 Å away), and lies 0.6 Å off the site, and one F atom has moved 1.3 Å towards the defect's site. At a charge of +2, with one unpaired electron and 95% of the atoms' spin on one Ta, it has 6 F at 1.84 to 2.11 Å, where Sr had 10 F at 2.48 to 2.89 Å (of which 4 F are now 2.86 to 3.55 Å away), and lies 0.5 Å off the site, and one F atom has moved 1.3 Å towards the defect's site. At a charge of +1, with two unpaired electrons and 96% of the atoms' spin on one Ta, it has 7 F at 2.09 to 2.28 Å, where Sr had 10 F at 2.48 to 2.89 Å (of which 3 F are now 3.02 to 3.53 Å away), and lies 0.4 Å off the site, and 3 F atoms have moved 0.7 to 0.8 Å towards the defect's site.", "At a charge of +4, DD-RSH-CAM leaves a force of 4.4 eV/Å, net of any in the perfect cell, on an atom, so that state might gain up to some tenths of an eV by relaxing.", "In the study in r²SCAN, the last hole at a charge of +4 is bound hardly more deeply, if at all, than one that traps itself in the perfect crystal, which gains 1.61 eV with its self-interaction avoided. So it may belong or pass to the host, and that charge may not be stable."]}, "run_times": {"this_property": ["Our DFT code, r²SCAN DFPT permittivity and Born charges with their ground state (18 atoms, 40 k-points, further k-points of its own for the field's response): 9 s on 16 vCPUs (AMD EPYC).", "Our DFT code, RPA@r²SCAN dielectric matrix at one q-point with its ground state (18 atoms, 2 k-points, 983 empty bands, 150 eV screening cutoff): 18 s on 16 vCPUs (AMD EPYC).", "Our DFT code, DD-RSH-CAM single point (18 atoms, 24 k-points): 42 s on 16 vCPUs (AMD EPYC).", "Our DFT code, DD-RSH-CAM's screened stand-in single point with band energies (18 atoms, 24 k-points, bands at 2 k-points): 60 s on 16 vCPUs (AMD EPYC).", "Our DFT code, r²SCAN single point (18 atoms, 40 k-points): 8 s on 4 vCPUs (AMD EPYC).", "Our DFT code, HSE06 single point with band energies (18 atoms, 24 k-points, bands at 2 k-points): 48 s on 16 vCPUs (AMD EPYC).", "Our DFT code, r²SCAN single point with band energies (18 atoms, 72 k-points, bands at 4 k-points): 11 s on 4 vCPUs (AMD EPYC).", "Our DFT code, r²SCAN DFPT Γ-point phonons, permittivity and Born charges with their ground state (18 atoms, 40 k-points, further k-points of its own for the field's response): 30 s on 16 vCPUs (AMD EPYC).", "pydefect, finite-size charge corrections, 20 runs: 2 to 3 s each on 4 vCPUs, summing to 46 s.", "Its runs, timed or not, include those on the perfect crystal, and the semilocal search for the defect's structures."]}}